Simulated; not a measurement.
{"formula": "Na5FeO4", "space_group": "Pbca", "property": "Bader charges", "method": {"name": "r²SCAN+U (U = 2.5 eV on Fe), with Bader's analysis of the density", "program": "our DFT code", "known_error": "In our tests on over 100 crystals, our DFT code's and VASP's mean charges of an element differed by 0.01 e in the median, and by about 0.3 e at most, in perchlorates, where our DFT code's match a calculation with all the electrons."}, "notes": ["A Bader charge is not an oxidation state: in a salt it's usually smaller, and in an alloy it also counts how the atoms share the space.", "Our own script averages the atoms' charges, and gives any maximum of the density on a bond between two like atoms of a non-metal or metalloid to those atoms.", "The remaining notes are on the crystal's structure and ground state.", "In our tests on oxides, the gap in r²SCAN with a U missed measured ones by 0.5 eV on average, and was about as often too wide as too narrow.", "r²SCAN+U can choose the wrong magnetic order, or give one to a crystal that really has none."], "caution": "The crystal's structure or ground state is in some doubt; see the notes after the results.", "values": {"mean_charges_e": {"Na": 0.85, "Fe": 1.63, "O": -1.47}, "mean_basin_volumes_Å3": {"Na": 9.1, "Fe": 9.9, "O": 20.5}}, "structure": {"cell": {"a": 5.934, "b": 17.949, "c": 10.314}, "sites": [["Na", "8c", 0.0696, 0.1395, 0.2009], ["Na", "8c", 0.079, 0.0653, 0.939], ["Na", "8c", 0.0915, 0.5015, 0.163], ["Na", "8c", 0.1089, 0.6709, 0.8282], ["Na", "8c", 0.1094, 0.7485, 0.5823], ["Fe", "8c", 0.1703, 0.1236, 0.46], ["O", "8c", 0.1455, 0.6211, 0.0505], ["O", "8c", 0.1981, 0.5446, 0.3675], ["O", "8c", 0.2408, 0.6251, 0.6373], ["O", "8c", 0.2377, 0.7124, 0.3733]], "relaxed_in": "r²SCAN+U (U = 2.5 eV on Fe)", "starting_structure": "a measured one from the Crystallography Open Database"}, "ground_state": {"method": "r²SCAN+U", "program": "our DFT code", "energy_above_hull_meV_per_atom": 2, "magnetic_order": "antiferromagnetic", "kind_of_order_is_decided_in_this_method": false}, "notes_on_the_results": {"notes": ["The remaining notes are on the crystal's structure and ground state.", "The magnetic order is undecided, since the lowest states are too close to rank with confidence."]}, "run_times": {"this_property": ["Our DFT code, r²SCAN+U single point with Bader charges (80 atoms, 40 k-points, spin-polarised): 9.5 min on 16 vCPUs (Intel Xeon)."]}}